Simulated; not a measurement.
{"formula": "SrCaPt4", "space_group": "F-43m", "property": "plasma frequency and Fermi velocity", "method": {"name": "r²SCAN", "program": "The DFT code and BoltzTraP2 26.3.1", "known_error": "In our tests on 28 metals, its plasma frequencies missed the measured ones by 13% in the median and were mostly too high, most of all in the magnets Fe and FeSn, at 1.7 and 2.6 times the measured."}, "notes": ["BoltzTraP2 interpolated the bands from 72 irreducible k-points. The sums over the Fermi surface are at 300 K, without spin–orbit coupling. The plasma frequency is Drude's, unscreened. All electrons are taken to have one mean free path λ, which isn't calculated. Correlations that make electrons heavier are left out."], "values": {"plasma_frequency_eV": 4.66, "rms_fermi_velocity_1e5_m_per_s": 4.78, "resistivity_times_mean_free_path_1e-16_ohm_m2": 11.9}, "structure": {"cell": {"a": 7.739}, "sites": [["Sr", "4a", 0, 0, 0], ["Ca", "4c", 0.25, 0.25, 0.25], ["Pt", "16e", 0.6248, 0.6248, 0.6248]], "relaxed_in": "r²SCAN", "starting_structure": "a calculated one from the Alexandria database"}, "ground_state": {"method": "r²SCAN", "program": "dft", "energy_above_hull_meV_per_atom": 9, "magnetic_order": "none"}, "notes_on_the_results": {"notes": ["On their own k-mesh, these sums have 0.70 states per eV and atom at the Fermi level."]}, "run_times": {"this_property": ["r²SCAN single point with band energies, 3 runs (6 atoms, 7×7×7 k-mesh): from 9 s (bands at 35 k-points) to 39 s (bands at 320 k-points) on 4 vCPUs (AMD EPYC), summing to 60 s.", "BoltzTraP2, band interpolation and Boltzmann transport, 2 runs (6 atoms, 6 bands): 8 s (35 irreducible k-points) and 8 s (72 irreducible k-points) on 4 vCPUs (Intel Xeon).", "Together these used 5.1 vCPU-minutes."]}}